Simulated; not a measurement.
{"film": "Ir", "face": "Ir(100)", "precursor": "Ir(MeCp)(cod)", "co_reactants": ["HCOOH"], "abbreviations": {"MeCpH": "1-methylcyclopentadiene, C6H8", "MeCp": "methylcyclopentadienyl, C6H7", "cod": "1,5-cyclooctadiene, C8H12"}, "about": "A calculated cycle of thermal atomic layer deposition (ALD), in growth on one face of the film itself, so it says nothing of nucleation on another material. Its values are calculated, and use a measurement only where they say so. The precursor and the process may never have been tried, and volatility wasn't calculated. * marks an adsorbed species, (g) a gas and (s) a solid. Formulas show which atoms are joined, and no multiple bonds.", "caveat": "In rev-vdW-DF2's tests of this slab with Cl, CO and an adatom, a finer k-mesh than the energies' moved an energy of adsorption by up to 0.009 eV (0.5%), a wider cell (where the site was the same) by 0.02 eV (0.9%), and more held layers by 0.06 eV (3.3%), where the percentages are of those energies' mean size. This face is as it was cut. A real clean Ir(100) takes on a denser, nearly hexagonal top layer, which many adsorbates undo, and which wasn't calculated.", "series": ["Thermal ALD on Ir(100) with HCOOH, in which the metal's precursor changes", "Thermal ALD on Ir(100) from Ir(MeCp)(cod), in which the co-reactant changes", "Thermal ALD from Ir(MeCp)(cod) and HCOOH, in which the film or its face changes"], "conditions": "Ir(MeCp)(cod) at 10 Pa for 2 s, then HCOOH at 100 Pa for 10 s, each followed by 5 s in vacuum.", "method": {"slab": "The slab was cut from the crystal at rev-vdW-DF2's lattice (a = 3.859 Å), and is 7.7 Å thick, with its lowest 60% of atoms held. In rev-vdW-DF2 its surface energy is 22% above that of the lowest face that was tried, (111).", "dft": "Plane-wave PAW DFT in our DFT code. Each adsorbed fragment and each step was calculated alone on a slab about 11 to 14 Å wide. Learned potentials proposed poses and paths, and rev-vdW-DF2 gave the structures and the adsorbates' harmonic vibrations. r²SCAN+rVV10, optB88-vdW and RPBE are single points on those. optB88-vdW is close kin to rev-vdW-DF2, so their agreement shows little. RPBE has no dispersion, and can leave a molecule unbound on those structures, which acts as a false barrier to its landing, so its kinetics means little for bulky precursors.", "network": "The steps were listed by rule: the loss of each ligand, the scissions of small fragments, chosen transfers of H and of ligands, and the ways to volatile products. A step outside that list may be faster. A metal complex or silane that any of our cycles doses is taken only in the pose in which it lands, even where a step makes it on the face. Some have a form that is lower by 0.2 to about 2 eV, so such a step can be far too slow. A larger ligand breaks down only by the one or two routes that a rough search with the learned potential PET-MAD found easiest, and takes H in one order. That choice matters: for one Ru precursor, adding other cycles' carbon fragments cut the growth 7 to 600 times, and the precursor's own deposition thousands of times.", "rates": "Harmonic transition-state theory, on the adsorbates' own modes less a saddle's lowest, with those under 50 cm⁻¹ raised to that, and ideal gases with their full entropy. There's no tunnelling, and equivalent paths count once. Diffusion and a molecule's landing in its adsorbed state are assumed to have no barrier. An atom joins or leaves a solid, with no barrier, as a bare adatom. On a flat face a lone one usually lies well above the solid, so the last ligand may leave more easily at a real step or island. A metal atom can also do so with one of the face's O, as at a kink, and in a further run with one halogen. Either can give etching, which may or may not be real. Where DFT's layers of a compound film's own elements, or of Al or Zn, gather into islands, atoms also pass straight between those and the solids, which can speed etching as well as growth, though a step's values are a lone adatom's. Other atoms first have to leave theirs.", "simulation": "Our own mean-field rate equations, with 15 sites a nm² and nothing fitted to measurements, ran from the clean face for up to 100 cycles. Residues can go on building up for thousands, so even a growth that isn't marked as still changing may later fall, or stop. By-products never return, one with a metal, Si or B but no C or H leaves no faster than its vapour pressure in that functional allows (where it isn't also a reactant, and the calculated solids and 100 Pa of O2 can make it up; RPBE's is often many powers of ten above the others', and can give false etching), and the face keeps its structure. In a cycle, residues stay on top and block the face, and a solid that their chemical potentials favour is only noted. The precursor was also run by itself, on the steps that all its cycles on this face share, and once more with its metal's carbides, nitrides, oxides and phosphides free to grow and one atomic layer of the film within reach. Any carbon of its own can also become graphite, with no barrier, in a third such run, and in no other. In those three its own O, and its N except on a nitride, are crowded as its other fragments are. No other solid has a surface of its own, so the model can miss the growth of an oxide that ends a real window. The cycles ended sooner only where they repeated exactly, or were very slow to integrate. Any others are marked as still changing if their deposit varied by over 5% plus 0.005 atoms a nm² in the last 30, unless they swing. A swing's mean can depend on the time steps. Bare foreign adatoms that are under 1e-20 a site name no solid, unless the face also holds islands of them, or bare carbon chains.", "crowding": "A fragment's binding weakens as in DFT's layers of it, or of one with the same two or more atoms other than H, and steeply beyond the densest, which a small cell can make too sharp for a large ligand. Any other, and NH3, is raised by the layer's spreading pressure times its van der Waals footprint, and if it's volatile by at most its binding. Any attraction in DFT's layers is left out, unless single atoms gather into islands. A gas with a calculated vapour pressure counts as volatile above 1e-4 Pa, a sharp switch that can itself start or stop the growth. Only this cycle's own layers lend their curves, so another cycle on this face may crowd the same fragment differently. A molecule that may lie on top of the layer takes almost no room, so one that evaporates slowly can pile up past a layer. A metal complex's saddle is raised as its reactants are, and any other by the mean of its two sides. There are no hydrogen bonds between unlike species, so NH3 and H2O are hindered too much. In 5678 of our rev-vdW-DF2 calculations of a fragment or a saddle in a layer of another, made after this rule was chosen, the mean rise was 0.52 eV, and 0.80 eV by this rule, whose mean error was 0.50 eV (77% of the rises' mean size). 40% of those layers were of O, CO, Cl or F, and 75% on pure metals. A full layer can jam, since a step's products need their whole size in it, which can give a false lack of growth. Growth can be very sensitive to those sizes: making one residue 7% smaller cut one cycle's a hundredfold, and giving fragments that differ only in H their own sizes, in place of one, moved some onsets by over 200 K, in several functionals alike. The model also assumes that H crowds only H, that bare metal atoms crowd only each other, that a co-reactant's own O, N, halogen, Si, B, Al or Zn species crowd only each other (but for O beside a halide or oxide precursor), and that all the rest crowd each other. In DFT's layers those groups do crowd each other. The assumption stands in for a real layer's defects and for reactions on top of it, so the groups' amounts can add up to more than a real face holds. One further run has a single group. Where a layer was calculated in two cells, and its lone fragment binds more strongly in the wider one than in the narrower, that gain is left out, as is any smaller repulsion."}, "checks_against_measurements": ["This model missed our pass mark against published processes (70% of each outcome right, and temperatures within 50 K, better than guessing their median and 75% in order). So did an earlier version, whose cases guided its changes. It ran at its own doses, on flat faces, and is fitted to no case, but wasn't built blind to any. Growth counted, self-limited or not, at any temperature that the paper tried, unless one foreign solid stayed favoured. The figures are rev-vdW-DF2's. Its new cases are too few for a pass. Of 6 processes that grew the metal, it grew it in 3, but all of those are just old cases with one more dose. In 6 that grew an oxide or a nitride, it grew no metal, but nothing else either. For 7 precursors, its temperatures of decomposition were a mean 219 K from the published ones (42% of the absolute temperature; +162 K with its sign), or 120 K (23%; +40 K) if their carbon can become graphite, against 85 K for guessing their median. Many of the published ones are only upper bounds, and one is disputed. On the old cases, which are no test of the changes, it grew the metal in 19 of the 24 that did (RPBE in 4, and rev-vdW-DF2 in 2 if every adsorbate crowds every other), and wrongly in 3 of the 11 that didn't. It was off by 78 K (16%; +58 K) in 18 lowest reported temperatures of growth, against 47 K for guessing, and by 267 K (50%; +255 K) in 8 of decomposition, or 126 K (24%; +37 K) with graphite, against 86 K. Temperatures outside 50 to 650 °C count as those ends, and without graphite 9 of the 15 precursors didn't decompose below 650 °C. Most of the processes that grew the metal burn the ligands of Ru, Rh or Ir, and none confirms the model's growth from a chloride, or of a silicide or an aluminide.", "The model also missed our pass mark on published processes for Co, Cu, Ni, Pt, W and four nitrides, with no silicide or aluminide among them. They were listed beforehand, but the model was then changed after runs on closely related cycles, and a few weren't calculated. In rev-vdW-DF2 it grew the metal in 13 of 15 that did (7 if every adsorbate crowds every other, and 4 in RPBE), though two of those were only a Cu precursor's own decomposition. The count stayed at 13 until more of nitrogen's steps were added, which made it 14, but that came after these results had been seen, so the gain is no test. It grew the metal in just 2 of 12 more that had been set aside as poorer tests. It grew a conducting nitride in 2 of 10 that did, and only from 450 °C. Of 28 that gave an oxide, another nitride or nothing, it wrongly grew the conductor in 11 (4 with that crowding), and nothing in 14. With O₂ or O₃ as the only co-reactant, all 12 processes of Co, Cu, Ni and W really gave oxides, but it gave the metal in 7. It was off by a mean 122 K (23% of the absolute temperature; +89 K with its sign) in 11 lowest reported temperatures of growth, most of all on the nitrides, against 79 K for guessing their median. In 11 temperatures of decomposition, many only bounds and none on Cu or Ni, it was off by 264 K (51%; +264 K), or 135 K (26%; +84 K) with graphite, against 66 K. Those figures count as 650 °C the 2 that didn't grow below that, and the 7 that didn't decompose (1 with graphite).", "Against the tabulated enthalpies of 26 whole reactions of 12 precursors (halides, carbonyls and RuO₄), for each molecule of precursor, the mean absolute error was 1.57 eV (47% of the mean size) in rev-vdW-DF2, 1.59 (47%) in r²SCAN+rVV10, 1.94 (57%) in optB88-vdW and 1.76 (52%) in RPBE. Every one was too far uphill in every method, so the methods' spread doesn't show this error. VASP repeated three of them in all but RPBE, and was a further 0.05 to 0.36 eV uphill (2% to 13% of the error). In rev-vdW-DF2, 93 differences between them of over 0.3 eV (5.1 on average) were 15% off, and 95% had the right sign. So rev-vdW-DF2 missed our pass mark (0.5 eV and 15%). For 3 that burn two precursors' ligands, the mean absolute error was 5.53 eV (8.9% of the mean size) in rev-vdW-DF2, 4.46 (7.1%) in r²SCAN+rVV10, 5.67 (9.1%) in optB88-vdW and 4.88 (7.8%) in RPBE. So rev-vdW-DF2 missed our pass mark (the same).", "Against 15 barriers of small molecules on Ru, Rh, Ir and NiAl, derived from measurements (three are those of functionals that match molecular beams, one of them RPBE), the mean absolute error was 0.41 eV (46% of the mean size) in rev-vdW-DF2, 0.50 (55%) in r²SCAN+rVV10, 0.35 (39%) in optB88-vdW and 0.16 (18%) in RPBE. On average rev-vdW-DF2 put the 7 from the gas 0.56 eV (77%) too low, the 5 splittings on the surface 0.29 eV (31%) too low and the 3 recombinations 0.28 eV (22%) too high. In rev-vdW-DF2, 29 differences between them of over 0.2 eV (0.87 on average) were 58% off, and 86% had the right sign. So rev-vdW-DF2 missed our pass mark (0.2 eV and 25%, with differences under 50% off and 85% right in sign). RPBE met it. Trends between faces are barely tested. No measured case had a halogen, a precursor or a large ligand, or was on Mo or a silicide.", "Against 9 binding energies of H, O and small molecules on Ru, Rh and Ir, derived from measurements, the mean absolute error was 0.33 eV (29% of the mean size) in rev-vdW-DF2, 0.49 (43%) in r²SCAN+rVV10, 0.33 (29%) in optB88-vdW and 0.29 (25%) in RPBE. In rev-vdW-DF2, all of them were too strong. RPBE's error is mostly that of NH₃ and two alkanes, which it binds too weakly or not at all. In rev-vdW-DF2, 7 differences between them of over 0.2 eV (0.61 on average) were 25% off, and 100% had the right sign. So rev-vdW-DF2 missed our pass mark (0.2 eV and 25%, with differences under 50% off and 85% right in sign). Trends between faces are barely tested. No measured case had a halogen, a precursor or a large ligand, or was on Mo or a compound."], "this_network": {"fragments": 100, "steps": {"with a saddle": 132, "with no saddle on their lowest proposed path": 2, "with an estimated top": 5, "dropped, since a fragment of theirs falls apart by itself": 1, "left out for want of a value": 1}, "layers": 13, "left_out": ["C2H5* → CH3* + CH2*"]}, "how_steps_are_given": "Each functional's list is the reaction energy and the barrier (electronic, in eV), and log10 of the rate constant per second at 200, 300 and 400 °C. All are for the bare face, and count from reactants that lie apart, so crowding changes them. A rate is the constant times each reactant's coverage, and a landing's is for one site at its dose's pressure. The bonds and the prefactor are rev-vdW-DF2's, and the prefactor goes with the electronic barrier at 300 °C. The lists of fastest steps rank only scissions, chosen transfers and desorption, and not additions or most other reverse steps, which may be faster.", "cycle": {"simulation": "rev-vdW-DF2's at 350 °C", "outcome": "self-limited growth, with solid C favoured", "its last cycle's balance for each Ir atom, to two figures, without traces but with side reactions, which an endless supply of gas can make huge": "Ir(MeCp)(cod)(g) + 57000 HCOOH(g) → Ir(s) + 54000 CO2(g) + 3500 CO(g) + 54000 H2(g) + 3500 H2O(g)", "route": "One closed route along that cycle's net flows, for one unit of Ir. Others run beside it, so its net reaction needn't be the balance.", "net": {"reaction": "Ir(MeCp)(cod)(g) + 14 HCOOH(g) → Ir(s) + 28 CO(g) + 47/2 H2(g)", "electronic energy, and free energy at 200, 300 and 400 °C with each gas at 1 bar, in eV": {"rev-vdW-DF2": [34.71, 4.19, -0.89, -6.01], "r²SCAN+rVV10": [37.84, 7.32, 2.24, -2.88], "optB88-vdW": [32.23, 1.71, -3.37, -8.49], "RPBE": [29.36, -1.16, -6.24, -11.36]}, "agreement": "The functionals disagree on the sign at 300 °C, where they differ by up to 8.48 eV, or 266% of its mean size.", "by_other_methods": {"about": "Enthalpy at 298 K, partly from measurement. The gases and the solid's free atoms are in each method, in Gaussians, with rev-vdW-DF2's vibrations. The atoms condense by their elements' measured enthalpies of sublimation (CRC Handbook, 2000), and a compound forms from its elements in rev-vdW-DF2. It has no spin–orbit coupling, whose lowering of a heavy atom would put deposition further downhill. No rate or simulation uses it. Against the tabulated enthalpies of 12 reductions of gaseous halides and oxides by H₂, the mean absolute error was 0.46 eV (20% of the mean size) in ωB97M-V, 0.55 (23%) in ωB97M(2) and 0.35 (15%) in CCSD(T). So ωB97M-V missed our pass mark (0.5 eV and 15%). On the 26 reactions by which the slabs' methods were checked, the mean absolute error was 0.72 eV (21% of the mean size) in ωB97M-V, 0.85 (25%) in ωB97M(2) and 0.32 (9.4%) in CCSD(T). On the 3 that burn ligands, the mean absolute error was 1.68 eV (2.7% of the mean size) in ωB97M-V, 1.68 (2.7%) in ωB97M(2) and 0.32 (2.1%) in CCSD(T) (on the 1 that gave a value). No scored case had Rh or Ir.", "enthalpy_at_25_°C_eV": {"CCSD(T)": 20.51, "ωB97M-V": 22.46, "ωB97M(2)": 22.25}}}, "doses": [{"dose": "Ir(MeCp)(cod)", "sum": "Ir(MeCp)(cod)(g) → Ir(s) + CCHCHCCCHCHC* + CCHCC* + 7 H2(g) + 2 C*", "steps": [{"step": "Ir(MeCp)(cod)(g) → Ir(MeCp)(cod)*", "rev-vdW-DF2": [-1.7, 0.0, 3.6, 3.6, 3.5], "r²SCAN+rVV10": [-2.11, 0.0, 3.6, 3.6, 3.5], "optB88-vdW": [-1.71, 0.0, 3.6, 3.6, 3.5], "RPBE": [0.1, 0.1, -2.6, -2.3, -2.1]}, {"step": "Ir(MeCp)(cod)* → Ir(cod)* + (MeCp)*", "note": "Its top isn't a converged saddle, but is held where a learned potential's was.", "rev-vdW-DF2": [-4.06, 0.15, 11.5, 11.7, 11.8], "r²SCAN+rVV10": [-4.36, 0.11, 11.9, 12.0, 12.1], "optB88-vdW": [-4.0, 0.19, 11.0, 11.3, 11.5], "RPBE": [-3.33, 0.23, 10.6, 11.0, 11.2], "log10_prefactor": 13.0}, {"step": "Ir(cod)* → Ir(cyclo[CCH2CH2CHCHCH2CH2CH])* + H*", "rev-vdW-DF2": [-0.24, 0.55, 8.3, 9.1, 9.6], "r²SCAN+rVV10": [-0.46, 0.46, 9.3, 9.9, 10.3], "optB88-vdW": [-0.04, 0.7, 6.7, 7.7, 8.4], "RPBE": [0.33, 0.92, 4.4, 5.8, 6.8], "bonds_at_the_saddle": "C–H 1.43 Å", "log10_prefactor": 13.9}, {"step": "Ir(cyclo[CCH2CH2CHCHCH2CH2CH])* → Ir* + cyclo[CCH2CH2CHCHCH2CH2CH]*", "note": "In DFT further bonds parted beyond its top.", "rev-vdW-DF2": [0.47, 2.0, 3.9, 5.3], "r²SCAN+rVV10": [0.46, 1.11, 2.6, 4.5, 5.7], "optB88-vdW": [0.44, 1.26, 1.0, 3.1, 4.6], "RPBE": [0.76, 1.67, -3.3, -0.5, 1.6], "bonds_at_the_saddle": "Ir–C 2.31 Å", "log10_prefactor": 14.2}, {"step": "cyclo[CCH2CH2CHCHCH2CH2CH]* → cyclo[CCCH2CH2CHCHCH2CH2]* + H*", "rev-vdW-DF2": [-0.8, 0.12, 12.7, 12.8, 12.8], "r²SCAN+rVV10": [-0.87, 0.08, 13.0, 13.0, 13.1], "optB88-vdW": [-0.7, 0.16, 12.2, 12.4, 12.5], "RPBE": [-0.66, 0.16, 12.2, 12.3, 12.5], "bonds_at_the_saddle": "C–H 1.45 Å", "log10_prefactor": 13.8}, {"step": "cyclo[CCCH2CH2CHCHCH2CH2]* → cyclo[CCCH2CH2CCHCH2CH2]* + H*", "rev-vdW-DF2": [-0.44, 0.19, 11.9, 12.1, 12.3], "r²SCAN+rVV10": [-0.63, 0.16, 12.3, 12.4, 12.5], "optB88-vdW": [-0.42, 0.26, 11.2, 11.6, 11.8], "RPBE": [-0.45, 0.26, 11.2, 11.5, 11.8], "bonds_at_the_saddle": "C–H 1.53 Å", "log10_prefactor": 13.8}, {"step": "cyclo[CCCH2CH2CCHCH2CH2]* → cyclo[CCCH2CH2CCCH2CH2]* + H*", "rev-vdW-DF2": [-0.57, 0.11, 12.9, 12.9, 12.9], "r²SCAN+rVV10": [-0.53, 0.2, 11.9, 12.1, 12.2], "optB88-vdW": [-0.5, 0.18, 12.1, 12.2, 12.4], "RPBE": [-0.44, 0.22, 11.7, 11.9, 12.1], "bonds_at_the_saddle": "C–H 1.46 Å", "log10_prefactor": 13.9}, {"step": "cyclo[CCCH2CH2CCCH2CH2]* → cyclo[CCCH2CH2CCCH2CH]* + H*", "rev-vdW-DF2": [-0.18, 0.83, 6.0, 7.3, 8.2], "r²SCAN+rVV10": [-0.3, 0.66, 7.8, 8.8, 9.4], "optB88-vdW": [-0.1, 0.91, 5.2, 6.6, 7.6], "RPBE": [-0.09, 0.88, 5.4, 6.8, 7.8], "bonds_at_the_saddle": "C–H 1.55 Å", "log10_prefactor": 14.6}, {"step": "cyclo[CCCH2CH2CCCH2CH]* → cyclo[CCCH2CH2CCCHCH]* + H*", "rev-vdW-DF2": [-0.14, 1.13, 3.8, 5.6, 6.9], "r²SCAN+rVV10": [-0.26, 1.06, 4.6, 6.3, 7.5], "optB88-vdW": [-0.09, 3.3, 5.2, 6.6], "RPBE": [-0.09, 1.17, 3.4, 5.3, 6.6], "bonds_at_the_saddle": "C–H 1.55 Å", "log10_prefactor": 15.6}, {"step": "cyclo[CCCH2CH2CCCHCH]* → cyclo[CCCH2CHCCCHCH]* + H*", "rev-vdW-DF2": [-0.08, 0.92, 4.6, 6.1, 7.1], "r²SCAN+rVV10": [-0.2, 0.89, 4.9, 6.3, 7.3], "optB88-vdW": [0.0, 1.01, 3.6, 5.3, 6.4], "RPBE": [0.04, 1.05, 3.3, 5.0, 6.2], "bonds_at_the_saddle": "C–H 1.35 Å", "log10_prefactor": 14.2}, {"step": "cyclo[CCCH2CHCCCHCH]* → CCH2CHCCCHCHC*", "rev-vdW-DF2": [-0.76, 1.25, 1.0, 3.2, 4.8], "r²SCAN+rVV10": [-0.9, 1.35, -0.1, 2.3, 4.0], "optB88-vdW": [-0.79, 1.19, 1.7, 3.8, 5.3], "RPBE": [-0.77, 1.22, 1.3, 3.5, 5.1], "bonds_at_the_saddle": "C–C 2.02 Å", "log10_prefactor": 14.2}, {"step": "CCH2CHCCCHCHC* → CCHCHCCCHCHC* + H*", "rev-vdW-DF2": [-0.18, 0.79, 6.2, 7.4, 8.3], "r²SCAN+rVV10": [-0.28, 0.78, 6.3, 7.5, 8.4], "optB88-vdW": [-0.1, 0.87, 5.3, 6.7, 7.7], "RPBE": [-0.06, 0.89, 5.1, 6.5, 7.5], "bonds_at_the_saddle": "C–H 1.47 Å", "log10_prefactor": 14.4}, {"step": "(MeCp)* → cyclo[C(CH2)CHCHCHCH]* + H*", "rev-vdW-DF2": [-0.45, 0.55, 7.6, 8.5, 9.1], "r²SCAN+rVV10": [-0.57, 0.52, 8.0, 8.8, 9.3], "optB88-vdW": [-0.39, 0.62, 6.8, 7.8, 8.5], "RPBE": [-0.3, 0.67, 6.3, 7.4, 8.2], "bonds_at_the_saddle": "C–H 1.31 Å", "log10_prefactor": 13.3}, {"step": "cyclo[C(CH2)CHCHCHCH]* → cyclo[C(CH)CHCHCHCH]* + H*", "rev-vdW-DF2": [0.1, 0.78, 6.2, 7.4, 8.2], "r²SCAN+rVV10": [0.04, 0.77, 6.3, 7.4, 8.3], "optB88-vdW": [0.23, 0.91, 4.8, 6.2, 7.2], "RPBE": [0.24, 0.91, 4.8, 6.2, 7.2], "bonds_at_the_saddle": "C–H 1.53 Å", "log10_prefactor": 14.2}, {"step": "cyclo[C(CH)CHCHCHCH]* → CHCHCHCHCCH*", "rev-vdW-DF2": [-0.37, 0.8, 5.0, 6.4, 7.4], "r²SCAN+rVV10": [-0.49, 0.8, 5.0, 6.5, 7.5], "optB88-vdW": [-0.37, 0.82, 4.7, 6.2, 7.3], "RPBE": [-0.37, 0.81, 4.9, 6.3, 7.4], "bonds_at_the_saddle": "C–C 1.97 Å", "log10_prefactor": 13.5}, {"step": "CHCHCHCHCCH* → CHCHCCHCCH* + H*", "rev-vdW-DF2": [-0.09, 0.67, 7.7, 8.7, 9.4], "r²SCAN+rVV10": [-0.19, 0.64, 8.1, 9.0, 9.7], "optB88-vdW": [-0.01, 0.78, 6.6, 7.8, 8.7], "RPBE": [-0.01, 0.75, 6.9, 8.0, 8.8], "bonds_at_the_saddle": "C–H 1.39 Å", "log10_prefactor": 14.6}, {"step": "CHCHCCHCCH* → CHCCHCCH* + CH*", "rev-vdW-DF2": [-0.13, 1.1, 1.7, 3.7, 5.1], "r²SCAN+rVV10": [-0.26, 1.04, 2.3, 4.2, 5.5], "optB88-vdW": [-0.06, 1.11, 1.5, 3.6, 5.0], "RPBE": [-0.18, 1.08, 1.9, 3.9, 5.3], "bonds_at_the_saddle": "C–C 2.05 Å", "log10_prefactor": 13.4}, {"step": "CHCCHCCH* → CHCCHCC* + H*", "rev-vdW-DF2": [0.27, 0.98, 4.1, 5.7, 6.9], "r²SCAN+rVV10": [0.17, 0.96, 4.3, 5.9, 7.0], "optB88-vdW": [0.32, 1.03, 3.5, 5.2, 6.5], "RPBE": [0.32, 1.03, 3.6, 5.3, 6.5], "bonds_at_the_saddle": "C–H 1.51 Å", "log10_prefactor": 14.3}, {"step": "CHCCHCC* → CHCCHC* + C*", "rev-vdW-DF2": [-0.63, 1.21, 1.0, 3.2, 4.7], "r²SCAN+rVV10": [-0.66, 1.31, -0.1, 2.3, 3.9], "optB88-vdW": [-0.55, 1.3, 0.1, 2.4, 4.0], "RPBE": [-0.61, 1.25, 0.6, 2.8, 4.4], "bonds_at_the_saddle": "C–C 1.80 Å", "log10_prefactor": 13.8}, {"step": "CHCCHC* → CCHCC* + H*", "rev-vdW-DF2": [0.35, 1.05, 3.3, 5.0, 6.3], "r²SCAN+rVV10": [0.25, 1.02, 3.5, 5.3, 6.5], "optB88-vdW": [0.39, 1.09, 2.9, 4.7, 6.0], "RPBE": [0.42, 1.11, 2.6, 4.5, 5.8], "bonds_at_the_saddle": "C–H 1.51 Å", "log10_prefactor": 14.2}, {"step": "CH* → C* + H*", "rev-vdW-DF2": [0.09, 1.03, 3.5, 5.2, 6.5], "r²SCAN+rVV10": [0.01, 1.06, 3.3, 5.0, 6.3], "optB88-vdW": [0.13, 1.09, 2.9, 4.8, 6.1], "RPBE": [0.14, 1.08, 3.0, 4.8, 6.1], "bonds_at_the_saddle": "C–H 1.46 Å", "log10_prefactor": 14.3}, {"step": "2 H* → H2*, with no saddle by assumption", "times": "7", "note": "Many starts of H2* fell apart as they relaxed on the learned potential PET-MAD, so the simulation lets it split and rejoin with no saddle, beside any path that has one. DFT didn't test that.", "reaction_energy_eV": {"rev-vdW-DF2": 1.24, "r²SCAN+rVV10": 1.51, "optB88-vdW": 1.13, "RPBE": 1.04}}, {"step": "H2* → H2(g)", "times": "7", "rev-vdW-DF2": [0.05, 0.05, 11.7, 11.6, 11.6], "r²SCAN+rVV10": [0.07, 0.07, 11.5, 11.5, 11.4], "optB88-vdW": [0.06, 0.06, 11.5, 11.5, 11.5], "RPBE": [-0.03, 0.0, 12.6, 12.3, 12.2], "log10_prefactor": 12.1}, {"step": "Ir* → Ir(s)", "reaction_energy_eV": {"rev-vdW-DF2": -0.85, "r²SCAN+rVV10": -0.91, "optB88-vdW": -0.74, "RPBE": -0.7}}]}, {"dose": "HCOOH", "sum": "CCHCHCCCHCHC* + 14 HCOOH(g) + CCHCC* + 2 C* → 28 CO(g) + 33/2 H2(g)", "steps": [{"step": "CCHCHCCCHCHC* → CHCHCCCHCHC* + C*", "rev-vdW-DF2": [-0.45, 1.45, -1.2, 1.4, 3.2], "r²SCAN+rVV10": [-0.53, 1.59, -2.7, 0.2, 2.2], "optB88-vdW": [-0.36, 1.48, -1.5, 1.2, 3.0], "RPBE": [-0.43, 1.39, -0.5, 2.0, 3.7], "bonds_at_the_saddle": "C–C 2.02 Å", "log10_prefactor": 14.2}, {"step": "CHCHCCCHCHC* → CCHCHCC* + C2H2*", "rev-vdW-DF2": [-0.05, 1.35, -0.7, 1.7, 3.4], "r²SCAN+rVV10": [-0.14, 1.39, -1.1, 1.4, 3.2], "optB88-vdW": [-0.06, 1.36, -0.9, 1.6, 3.3], "RPBE": [-0.1, 1.36, -0.9, 1.6, 3.3], "bonds_at_the_saddle": "C–C 2.02 Å", "log10_prefactor": 13.6}, {"step": "CCHCHCC* → CCHCHC* + C*", "rev-vdW-DF2": [-0.43, 1.38, -0.4, 2.0, 3.8], "r²SCAN+rVV10": [-0.5, 1.5, -1.7, 1.0, 2.9], "optB88-vdW": [-0.3, 1.49, -1.6, 1.1, 3.0], "RPBE": [-0.45, 1.35, -0.1, 2.3, 4.0], "bonds_at_the_saddle": "C–C 1.87 Å", "log10_prefactor": 14.2}, {"step": "CCHCHC* → 2 CHC*", "rev-vdW-DF2": [-0.29, 1.3, 0.1, 2.4, 4.0], "r²SCAN+rVV10": [-0.35, 1.35, -0.5, 1.9, 3.6], "optB88-vdW": [-0.3, 1.29, 0.2, 2.5, 4.1], "RPBE": [-0.27, 1.37, -0.6, 1.8, 3.5], "bonds_at_the_saddle": "C–C 2.00 Å", "log10_prefactor": 13.9}, {"step": "HCOOH(g) → HCOOH*", "times": "14", "rev-vdW-DF2": [-0.85, 0.0, 5.1, 5.0, 5.0], "r²SCAN+rVV10": [-1.06, 0.0, 5.1, 5.0, 5.0], "optB88-vdW": [-0.87, 0.0, 5.1, 5.0, 5.0], "RPBE": [-0.2, 0.0, 3.3, 3.1, 3.0]}, {"step": "CCHCC* + C2H2* → CHCHCCHCC*", "rev-vdW-DF2": [-0.06, 1.24, -0.1, 2.1, 3.8], "r²SCAN+rVV10": [-0.03, 1.29, -0.7, 1.6, 3.3], "optB88-vdW": [-0.06, 1.25, -0.3, 2.0, 3.7], "RPBE": [-0.02, 1.28, -0.6, 1.8, 3.4], "bonds_at_the_saddle": "C–C 2.07 Å", "log10_prefactor": 13.0}, {"step": "HCOOH* → HCOO* + H*", "times": "14", "rev-vdW-DF2": [-0.8, 0.33, 10.6, 11.0, 11.3], "r²SCAN+rVV10": [-0.95, 0.35, 10.3, 10.7, 11.1], "optB88-vdW": [-0.8, 0.3, 10.9, 11.2, 11.5], "RPBE": [-0.62, 0.32, 10.7, 11.0, 11.3], "bonds_at_the_saddle": "O–H 1.85 Å", "log10_prefactor": 13.9}, {"step": "HCOO* → HCO* + O*", "times": "14", "rev-vdW-DF2": [0.08, 0.71, 5.3, 6.5, 7.3], "r²SCAN+rVV10": [0.02, 0.73, 5.0, 6.3, 7.2], "optB88-vdW": [0.15, 0.75, 4.8, 6.1, 7.0], "RPBE": [0.38, 0.95, 2.7, 4.3, 5.5], "bonds_at_the_saddle": "O–C 1.85 Å", "log10_prefactor": 12.7}, {"step": "HCO* → CO* + H*", "times": "19", "rev-vdW-DF2": [-0.87, 0.71, 7.1, 8.4, 9.3], "r²SCAN+rVV10": [-0.95, 0.84, 5.7, 7.2, 8.3], "optB88-vdW": [-0.91, 0.65, 7.7, 8.9, 9.7], "RPBE": [-1.19, 0.41, 10.3, 11.0, 11.5], "bonds_at_the_saddle": "C–H 1.17 Å", "log10_prefactor": 14.6}, {"step": "CHCHCCHCC* + H* → CHCHCCHCCH*", "rev-vdW-DF2": [-0.18, 0.76, 4.9, 6.3, 7.3], "r²SCAN+rVV10": [-0.07, 0.85, 3.9, 5.5, 6.6], "optB88-vdW": [-0.25, 0.75, 5.0, 6.4, 7.4], "RPBE": [-0.23, 0.75, 5.0, 6.4, 7.4], "bonds_at_the_saddle": "C–H 1.48 Å", "log10_prefactor": 13.0}, {"step": "CHCHCCHCCH* → CHCCHCCH* + CH*", "values": "as above"}, {"step": "CHCCHCCH* → CHCCHCC* + H*", "values": "as above"}, {"step": "CHCCHCC* → CHCCHC* + C*", "values": "as above"}, {"step": "CHCCHC* → 2 CHC*", "rev-vdW-DF2": [-0.23, 1.36, -0.3, 2.1, 3.9], "r²SCAN+rVV10": [-0.32, 1.38, -0.5, 1.9, 3.7], "optB88-vdW": [-0.22, 1.4, -0.8, 1.7, 3.5], "RPBE": [-0.25, 1.36, -0.3, 2.1, 3.9], "bonds_at_the_saddle": "C–C 1.84 Å", "log10_prefactor": 14.1}, {"step": "CHC* → CH* + C*", "times": "4", "rev-vdW-DF2": [-0.58, 1.35, -0.8, 1.6, 3.3], "r²SCAN+rVV10": [-0.71, 1.35, -0.9, 1.6, 3.3], "optB88-vdW": [-0.47, 1.4, -1.4, 1.1, 2.9], "RPBE": [-0.56, 1.35, -0.8, 1.6, 3.3], "bonds_at_the_saddle": "C–C 1.95 Å", "log10_prefactor": 13.5}, {"step": "CH* + O* → HCO*", "times": "5", "rev-vdW-DF2": [0.26, 0.91, 2.9, 4.6, 5.8], "r²SCAN+rVV10": [0.32, 1.0, 1.9, 3.8, 5.1], "optB88-vdW": [0.23, 0.84, 3.7, 5.2, 6.3], "RPBE": [0.28, 0.93, 2.7, 4.4, 5.7], "bonds_at_the_saddle": "C–O 1.99 Å", "log10_prefactor": 12.6}, {"step": "C* + O* → CO*", "times": "9", "rev-vdW-DF2": [-0.7, 1.42, -2.4, 0.2, 2.1], "r²SCAN+rVV10": [-0.64, 1.54, -3.7, -0.9, 1.2], "optB88-vdW": [-0.81, 1.34, -1.6, 0.9, 2.7], "RPBE": [-1.04, 1.44, -2.6, 0.1, 2.0], "bonds_at_the_saddle": "C–O 2.00 Å", "log10_prefactor": 12.7}, {"step": "CO* → CO(g)", "times": "28", "rev-vdW-DF2": [2.24, 2.24, -7.5, -3.5, -0.7], "r²SCAN+rVV10": [2.48, 2.48, -10.0, -5.6, -2.5], "optB88-vdW": [2.2, 2.2, -7.1, -3.2, -0.4], "RPBE": [1.87, 1.87, -3.6, -0.3, 2.0], "log10_prefactor": 16.2}, {"step": "2 H* → H2*, with no saddle by assumption", "times": "33/2", "values": "as above"}, {"step": "H2* → H2(g)", "times": "33/2", "values": "as above"}]}]}, "competing_reactions": {"fastest_steps_of_each_reactant_and_ligand": {"Ir(MeCp)(cod)*": [{"step": "Ir(MeCp)(cod)* → Ir(cod)* + (MeCp)*", "values": "as above"}, {"step": "Ir(MeCp)(cod)* + H* → Ir(cod)* + MeCpH*", "note": "Its top isn't a converged saddle, but is held where a learned potential's was.", "rev-vdW-DF2": [-3.34, 0.08, 11.2, 11.3, 11.4], "r²SCAN+rVV10": [-3.5, 0.03, 11.8, 11.7, 11.7], "optB88-vdW": [-3.34, 0.14, 10.6, 10.8, 10.9], "RPBE": [-2.68, 0.18, 10.2, 10.4, 10.6], "log10_prefactor": 12.0}, {"step": "Ir(MeCp)(cod)* → Ir(cyclo[CCH2CH2CHCHCH2CH2CH])(MeCp)* + H*", "rev-vdW-DF2": [-3.46, 0.65, 8.1, 9.0, 9.6], "r²SCAN+rVV10": [-3.86, 0.58, 8.7, 9.5, 10.1], "optB88-vdW": [-3.24, 0.67, 7.9, 8.8, 9.5], "RPBE": [-2.0, 0.94, 5.0, 6.4, 7.5], "bonds_at_the_saddle": "C–H 1.56 Å", "log10_prefactor": 14.7}, {"step": "Ir(MeCp)(cod)* → Ir(MeCp)(cod)(g)", "rev-vdW-DF2": [1.7, 1.7, 0.1, 3.2, 5.3], "r²SCAN+rVV10": [2.11, 2.11, -4.2, -0.4, 2.3], "optB88-vdW": [1.71, 1.71, 0.0, 3.1, 5.2], "RPBE": [-0.1, 0.0, 13.0, 13.1, 13.1], "log10_prefactor": 18.1}], "HCOOH*": [{"step": "HCOOH* → HCOO* + H*", "values": "as above"}, {"step": "HCOOH* → HCO* + OH*", "rev-vdW-DF2": [-0.74, 0.23, 9.6, 9.9, 10.2], "r²SCAN+rVV10": [-0.94, 0.19, 9.9, 10.2, 10.5], "optB88-vdW": [-0.69, 0.23, 9.6, 9.9, 10.2], "RPBE": [-0.32, 0.49, 6.7, 7.6, 8.2], "bonds_at_the_saddle": "C–O 1.87 Å", "log10_prefactor": 11.9}, {"step": "HCOOH* → COOH* + H*", "rev-vdW-DF2": [-0.95, 0.38, 8.9, 9.5, 10.0], "r²SCAN+rVV10": [-1.14, 0.36, 9.1, 9.7, 10.1], "optB88-vdW": [-0.88, 0.44, 8.4, 9.0, 9.5], "RPBE": [-0.8, 0.53, 7.3, 8.2, 8.8], "bonds_at_the_saddle": "C–H 1.18 Å", "log10_prefactor": 12.9}, {"step": "HCOOH* → HCOOH(g)", "rev-vdW-DF2": [0.85, 0.85, 7.8, 9.3, 10.3], "r²SCAN+rVV10": [1.06, 1.06, 5.6, 7.4, 8.7], "optB88-vdW": [0.87, 0.87, 7.6, 9.1, 10.1], "RPBE": [0.2, 0.2, 13.0, 13.1, 13.1], "log10_prefactor": 16.7}], "(MeCp)*": [{"step": "(MeCp)* → cyclo[C(CH2)CHCHCHCH]* + H*", "values": "as above"}], "cod*": [{"step": "cod* → cyclo[CH2CH2CHCHCH2CHCHCH]* + H*", "rev-vdW-DF2": [-0.71, 0.35, 9.4, 10.0, 10.4], "r²SCAN+rVV10": [-0.87, 0.33, 9.7, 10.2, 10.6], "optB88-vdW": [-0.64, 0.4, 8.9, 9.6, 10.0], "RPBE": [-0.58, 0.43, 8.6, 9.3, 9.8], "bonds_at_the_saddle": "C–H 1.18 Å", "log10_prefactor": 13.1}, {"step": "cod* → cyclo[CCH2CH2CHCHCH2CH2CH]* + H*", "rev-vdW-DF2": [-0.25, 0.53, 9.2, 9.9, 10.5], "r²SCAN+rVV10": [-0.43, 0.51, 9.4, 10.1, 10.6], "optB88-vdW": [-0.1, 0.6, 8.5, 9.3, 9.9], "RPBE": [-0.06, 0.6, 8.5, 9.4, 10.0], "bonds_at_the_saddle": "C–H 1.51 Å", "log10_prefactor": 14.6}, {"step": "cod* → cod(g)", "rev-vdW-DF2": [2.84, 2.84, -11.4, -6.1, -2.4], "r²SCAN+rVV10": [3.3, 3.3, -16.3, -10.1, -5.8], "optB88-vdW": [2.72, 2.72, -10.1, -5.0, -1.5], "RPBE": [0.82, 0.82, 10.1, 11.7, 12.7], "log10_prefactor": 18.9}]}, "the_precursor_alone": {"about": "One dose and purge of the precursor on the clean face at 400 °C, in rev-vdW-DF2's simulation.", "gases_given_off_less_taken_up_per_nm2": {"H2(g)": 8.7, "Ir(MeCp)(cod)(g)": -1.2}, "left_on_each_nm2": {"CCHCC*": 1.9, "C*": 1.6, "CCHCHCCCHCHC*": 0.86, "CCHCHCC*": 0.16}, "one_of_its_routes": "Ir(MeCp)(cod)(g) → Ir(s) + CCHCHCCCHCHC* + 3/2 CCHCC* + 27/4 H2(g)", "steps": [{"step": "Ir(MeCp)(cod)(g) → Ir(MeCp)(cod)*", "values": "as above"}, {"step": "Ir(MeCp)(cod)* → Ir(cod)* + (MeCp)*", "values": "as above"}, {"step": "Ir(cod)* → Ir(cyclo[CCH2CH2CHCHCH2CH2CH])* + H*", "values": "as above"}, {"step": "Ir(cyclo[CCH2CH2CHCHCH2CH2CH])* → Ir* + cyclo[CCH2CH2CHCHCH2CH2CH]*", "values": "as above"}, {"step": "cyclo[CCH2CH2CHCHCH2CH2CH]* → cyclo[CCCH2CH2CHCHCH2CH2]* + H*", "values": "as above"}, {"step": "cyclo[CCCH2CH2CHCHCH2CH2]* → cyclo[CCCH2CH2CCHCH2CH2]* + H*", "values": "as above"}, {"step": "cyclo[CCCH2CH2CCHCH2CH2]* → cyclo[CCCH2CH2CCCH2CH2]* + H*", "values": "as above"}, {"step": "cyclo[CCCH2CH2CCCH2CH2]* → cyclo[CCCH2CH2CCCH2CH]* + H*", "values": "as above"}, {"step": "cyclo[CCCH2CH2CCCH2CH]* → cyclo[CCCH2CH2CCCHCH]* + H*", "values": "as above"}, {"step": "cyclo[CCCH2CH2CCCHCH]* → cyclo[CCCH2CHCCCHCH]* + H*", "values": "as above"}, {"step": "cyclo[CCCH2CHCCCHCH]* → CCH2CHCCCHCHC*", "values": "as above"}, {"step": "CCH2CHCCCHCHC* → CCHCHCCCHCHC* + H*", "values": "as above"}, {"step": "(MeCp)* → cyclo[C(CH2)CHCHCHCH]* + H*", "values": "as above"}, {"step": "cyclo[C(CH2)CHCHCHCH]* → cyclo[C(CH)CHCHCHCH]* + H*", "values": "as above"}, {"step": "cyclo[C(CH)CHCHCHCH]* → CHCHCHCHCCH*", "values": "as above"}, {"step": "CHCHCHCHCCH* → CHCHCCHCCH* + H*", "values": "as above"}, {"step": "CHCHCCHCCH* → CHCHCCHCC* + H*", "rev-vdW-DF2": [0.18, 0.94, 4.5, 6.1, 7.2], "r²SCAN+rVV10": [0.07, 0.92, 4.7, 6.2, 7.3], "optB88-vdW": [0.25, 1.0, 3.9, 5.5, 6.7], "RPBE": [0.23, 0.98, 4.1, 5.7, 6.9], "bonds_at_the_saddle": "C–H 1.48 Å", "log10_prefactor": 14.3}, {"step": "CHCHCCHCC* → CCHCC* + C2H2*", "rev-vdW-DF2": [0.06, 1.3, -0.1, 2.2, 3.9], "r²SCAN+rVV10": [0.03, 1.33, -0.4, 2.0, 3.6], "optB88-vdW": [0.06, 1.31, -0.2, 2.1, 3.8], "RPBE": [0.02, 1.31, -0.2, 2.1, 3.8], "bonds_at_the_saddle": "C–C 2.07 Å", "log10_prefactor": 13.6}, {"step": "C2H2* → CHC* + H*", "rev-vdW-DF2": [0.21, 0.94, 4.5, 6.1, 7.2], "r²SCAN+rVV10": [0.11, 0.92, 4.7, 6.2, 7.3], "optB88-vdW": [0.27, 1.0, 3.9, 5.6, 6.8], "RPBE": [0.26, 0.98, 4.1, 5.7, 6.9], "bonds_at_the_saddle": "C–H 1.47 Å", "log10_prefactor": 14.3}, {"step": "CHC* → C2* + H*", "times": "1/2", "rev-vdW-DF2": [0.73, 1.34, 0.0, 2.3, 3.9], "r²SCAN+rVV10": [0.7, 1.37, -0.4, 2.0, 3.7], "optB88-vdW": [0.73, 1.35, -0.1, 2.2, 3.9], "RPBE": [0.8, 1.4, -0.7, 1.7, 3.4], "bonds_at_the_saddle": "C–H 1.58 Å", "log10_prefactor": 14.1}, {"step": "CHC* + C2* → CCHCC*", "times": "1/2", "rev-vdW-DF2": [-0.15, 1.32, -1.1, 1.3, 3.0], "r²SCAN+rVV10": [-0.13, 1.36, -1.7, 0.9, 2.7], "optB88-vdW": [-0.12, 1.32, -1.2, 1.3, 3.0], "RPBE": [-0.13, 1.35, -1.6, 1.0, 2.8], "bonds_at_the_saddle": "C–C 2.11 Å", "log10_prefactor": 12.9}, {"step": "2 H* → H2*, with no saddle by assumption", "times": "27/4", "values": "as above"}, {"step": "H2* → H2(g)", "times": "27/4", "values": "as above"}, {"step": "Ir* → Ir(s)", "values": "as above"}]}, "by_thermodynamics": {"about": "Each reactant's most favourable overall reaction by itself or with the film, whatever its rate, among the calculated solids and this network's gases, by rev-vdW-DF2's free energy at 300 °C.", "Ir(MeCp)(cod)": {"reaction": "Ir(MeCp)(cod)(g) → Ir(s) + 37/4 C(s) + 19/4 CH4(g)", "electronic energy, and free energy at 200, 300 and 400 °C with each gas at 1 bar, in eV": {"rev-vdW-DF2": [-5.68, -8.34, -8.84, -9.31], "r²SCAN+rVV10": [-5.86, -8.53, -9.02, -9.5], "optB88-vdW": [-5.87, -8.53, -9.03, -9.5], "RPBE": [-5.0, -7.67, -8.16, -8.64]}, "agreement": "The functionals agree on the sign at 300 °C, where they differ by up to 0.87 eV, or 10% of its mean size."}, "HCOOH": {"reaction": "HCOOH(g) → 3/4 CO2(g) + 1/4 CH4(g) + 1/2 H2O(g)", "electronic energy, and free energy at 200, 300 and 400 °C with each gas at 1 bar, in eV": {"rev-vdW-DF2": [-0.48, -0.78, -0.84, -0.9], "r²SCAN+rVV10": [-0.51, -0.81, -0.87, -0.93], "optB88-vdW": [-0.5, -0.8, -0.86, -0.92], "RPBE": [-0.62, -0.92, -0.98, -1.04]}, "agreement": "The functionals agree on the sign at 300 °C, where they differ by up to 0.14 eV, or 16% of its mean size."}}, "decomposition_in_the_gas": {"method": "Single points in Gaussian bases in our DFT code, on PBE0-D3(BJ) structures, for the single steps that a search with the learned potential OrbMol-v2 found likeliest. Saddles have transition-state theory's rates, and bonds that break without one a ceiling, from rejoining at every collision. The rates are for 10 Pa of the vapour in 100 Pa of N2, and are forward ones alone, so less is lost where the products rejoin. Surfaces, chains and routes of several steps aren't counted, and can be far faster. Against 5 measured rates of silanes' and aluminium alkyls' eliminations at high pressure, the rates were off by a mean factor of 18.1 in ωB97M-V, 19.8 in PBE0-D3(BJ) and 86.0 in r²SCAN-D4. As free-energy barriers, in ωB97M-V, 8 differences between them of over 0.2 eV (0.68 on average) were 29% off, and 100% had the right sign. So ωB97M-V missed our pass mark (tenfold, with differences under 50% off and 85% right in sign). No transition metal's rate was checked, nor the slowing at low pressure. These rates aren't in the simulation.", "Ir(MeCp)(cod)": {"fastest_at_400_°C": "Ir(MeCp)(cod) → Ir(cyclo[CH2CH2CHCHCH2CHCHCH])(MeCp) + H", "doubts": ["A cyclic diene can pass its hydrogens to the metal and on to another ligand, or lose them as H2, in several steps, which the total lacks."], "log10 of a ceiling on the calculated channels' forward rate per second at 200, 300 and 400 °C": {"ωB97M-V": [-23.8, -17.2, -12.4], "PBE0-D3(BJ)": [-21.4, -15.3, -10.9], "r²SCAN-D4": [-20.0, -14.2, -10.0], "ωB97M(2)": [-23.6, -16.8, -12.2]}}, "HCOOH": {"fastest_at_400_°C": "HCOOH → H2O + CO", "log10 of the calculated channels' forward rate per second at 200, 300 and 400 °C": {"ωB97M-V": [-18.4, -13.1, -9.4], "PBE0-D3(BJ)": [-18.0, -12.8, -9.1], "r²SCAN-D4": [-16.7, -11.7, -8.2], "ωB97M(2)": [-18.3, -13.0, -9.3], "CCSD(T)": [-18.4, -13.1, -9.3]}}}}, "simulated_growth": {"about": "Simulated every 25 °C. Growth is the metal's atoms a nm² in the last cycle, and counts from 0.15. It's unlimited, as in chemical vapour deposition, if it's over 30 or if a dose of the precursor by itself still deposits over a quarter as much after 200 to 1,900 s of it, on the shared steps, which lack any traps or routes that this cycle's add. That deposit may then still be changing, by tenfold or more. What one reactant deposits otherwise is named at about that share, and etching is a net loss of the metal. Such rates assume an endless supply of gas. Self-limited growth needn't be saturated, since the cycle may clear the residues that stop a reactant by itself. A window is where growth is self-limited, the metal's share of the deposit is within 9 at.% of the film's, the precursor doesn't go on depositing with its residues, and no foreign solid is named. One is named only if it's favoured at the end of every dose (in unlimited growth, of the precursor's), among the elements and the incomplete set of compounds, nearly all binary, that were calculated. The face also has to hold over one atom a nm² of each of its foreign elements, even if only in whole ligands, so a solid may be favoured within a window too. Of several, the one that gains most for each of its atoms is named, though another may be more stable. Where the cycles swing, and no solid passes that test in all of them, one that passes it in over half of them is named. All four functionals put every checked deposition from a halide, a carbonyl or RuO4 too far uphill, by about half of its enthalpy's mean size, so a lack of growth, or etching, may be false even where they agree.", "doubt": "The precursor's carbon has no sink in the model's main runs, so any that stays shuts the face, and limits the growth by assumption. A lack of deposition by the precursor alone, or a window's upper end, is therefore no sign that it's stable. In the other limit, if its carbon can also become graphite with no barrier, which may be too easy, the precursor alone first goes on depositing at 325 °C in rev-vdW-DF2. Only bare C atoms and chains become graphite, so any other fragments can jam the face, and delay that by over 100 K. At 350 °C in r²SCAN+rVV10; 325 °C in optB88-vdW the cycles don't settle, but swing, and their mean is given. Such swings need the model's uniform layer, and may not be real.", "rev-vdW-DF2": {"outcomes": {"50 to 275 °C": "no growth of Ir, with solid C favoured", "300 to 500 °C": "self-limited growth, with solid C favoured", "525 to 650 °C": "self-limited growth"}, "°C": [100, 150, 200, 250, 300, 350, 400], "Ir in a cycle": [0, 0, 0, 0, 0.33, 0.75, 0.75], "Ir from the precursor alone, with no sink for its carbon": [0, 0, 0, 0, 0, 0, 0], "Ir from the precursor alone, if its residues can form solids, and its carbon graphite, with no barrier": [0, 0, 0, 0, 0.0065, 4.0, 73], "C left in broken ligands by its first dose": [20, 22, 22, 21, 21, 20, 17], "at_275_°C_where_the_cycles_give_no_growth": {"left_on_each_nm2": {"CCHCHCCCHCHC*": 1.7, "CCHCC*": 1.6, "CCHCHC*": 0.4}, "most_limiting_step": "None was found within a few cycles, but making CHCHCCHCCH* → CHCCHCCH* + CH* ten times faster both ways helps later. Over the last 20 of 200 more cycles the mean growth is 0.0055 with that haste, and 2.4e-05 without. No other step was followed so long."}}, "r²SCAN+rVV10": {"outcomes": {"50 to 350 °C": "no growth of Ir, with solid C favoured", "375 to 600 °C": "self-limited growth, with solid C favoured", "625 to 650 °C": "self-limited growth"}, "°C": [100, 150, 200, 250, 300, 350, 400], "Ir in a cycle": [0, 0, 0, 0, 0, 0.12, 0.54], "Ir from the precursor alone, with no sink for its carbon": [0, 0, 0, 0, 0, 0, 0], "Ir from the precursor alone, if its residues can form solids, and its carbon graphite, with no barrier": [0, 0, 0, 0, 0, 1.8, 2.1], "where_the_layer_swings_from_cycle_to_cycle_so_that_the_last_ones'_mean_is_given": "350 to 375 °C", "C left in broken ligands by its first dose": [22, 24, 23, 23, 22, 21, 20], "at_350_°C_where_the_cycles_give_no_growth": {"left_on_each_nm2": {"C*": 6.2, "CO*": 0.32, "CCHCC*": 0.15}}}, "optB88-vdW": {"outcomes": {"50 to 275 °C": "no growth of Ir, with solid C favoured", "300 to 500 °C": "self-limited growth, with solid C favoured", "525 to 650 °C": "self-limited growth"}, "°C": [100, 150, 200, 250, 300, 350, 400], "Ir in a cycle": [0, 0, 0, 0, 0.32, 1.2, 1.3], "Ir from the precursor alone, with no sink for its carbon": [0, 0, 0, 0, 0, 0, 0], "Ir from the precursor alone, if its residues can form solids, and its carbon graphite, with no barrier": [0, 0, 0, 0, 0.0058, 2.1, 38], "where_the_layer_swings_from_cycle_to_cycle_so_that_the_last_ones'_mean_is_given": "325 °C", "C left in broken ligands by its first dose": [18, 21, 21, 21, 21, 20, 20], "at_275_°C_where_the_cycles_give_no_growth": {"left_on_each_nm2": {"CCHCC*": 1.9, "CCHCHCCCHCHC*": 1.6, "CCHCHC*": 0.25, "CCHCHCC*": 0.054}, "most_limiting_step": "The face is still slowly filling with C, of which the doses remove less than they bring."}}, "RPBE": {"outcomes": {"50 °C": "no growth of Ir, with solid C favoured", "75 to 650 °C": "no growth of Ir"}, "°C": [100, 150, 200, 250, 300, 350, 400], "Ir in a cycle": [0, 0, 0, 0, 0, 0, 0], "Ir from the precursor alone, with no sink for its carbon": [0, 0, 0, 0, 0, 0, 0], "Ir from the precursor alone, if its residues can form solids, and its carbon graphite, with no barrier": [0, 0, 0, 0, 0, 0, 0], "C left in broken ligands by its first dose": [0, 0, 0, 0.0079, 0.014, 0.024, 0.038], "at_400_°C_where_the_cycles_give_no_growth": {"left_on_each_nm2": {"O*": 0.36}, "most_limiting_step": "Ir(MeCp)(cod)* → Ir(cod)* + (MeCp)*, in the dose and purge of Ir(MeCp)(cod). Its barrier on the bare face is 0.23 eV. Made ten times faster both ways, it raises the growth a few cycles later from 0.0027 to 0.024, the most of 54 tried that pile up no residue. Over the last 20 of 200 more cycles the mean growth is 0.024 with that haste, and 0.0027 without."}}, "rev-vdW-DF2, if every adsorbate crowds every other": {"50 to 650 °C": "no growth of Ir, with solid C favoured"}}, "one_simulated_cycle": {"about": "Cycle 4 of rev-vdW-DF2's simulation at 350 °C, on each nm². Only the largest amounts are given.", "doses": [{"dose": "Ir(MeCp)(cod)", "gases_given_off_less_taken_up": {"H2(g)": 5.2, "CO(g)": 1.9, "Ir(MeCp)(cod)(g)": -0.75}, "left_after_its_purge": {"C*": 3.5, "CCHCC*": 0.96, "CCHCHCCCHCHC*": 0.57, "CCHCHCC*": 0.27}}, {"dose": "HCOOH", "gases_given_off_less_taken_up": {"HCOOH(g)": -43000, "H2(g)": 40000, "CO2(g)": 40000, "CO(g)": 2700, "H2O(g)": 2600}, "left_after_its_purge": {"C*": 2.9, "CO*": 1.9}}]}, "simulated_window_up_to_400_°C": {"rev-vdW-DF2": "none", "r²SCAN+rVV10": "none", "optB88-vdW": "none", "RPBE": "none", "agreement": "No functional has one.", "rev-vdW-DF2, if every adsorbate crowds every other": "none", "rev-vdW-DF2, if the steps whose tops weren't found have no barrier": "none", "self-limited growth, without the window's other conditions": {"rev-vdW-DF2": "300 to 400 °C", "r²SCAN+rVV10": "375 to 400 °C", "optB88-vdW": "300 to 400 °C", "RPBE": "none"}}}